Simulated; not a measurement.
{"formula": "Ta3Sn", "space_group": "Pm-3n", "property": "surface energy and work function", "of": {"face": "(2 1 1)", "termination": "Ta, with TaSn at 0.54 Å beneath it as cut"}, "method": {"name": "r²SCAN on a slab", "program": "dft", "known_error": "In our r²SCAN tests, work functions were 0.2 eV too low on average and up to 0.7 (37 faces of 16 crystals), and five elements' mean surface energies within 21% of measurement; compounds' are untested."}, "notes": ["The surface stress is rough: in our test on one face of a metal, it went from 0.8 to 1.9 N/m with the mesh and the thickness.", "The cut breaks 29.1 Ta–Ta (2.65 to 3.24 Å) and 23.3 Ta–Sn (2.96 Å) bonds per nm², for the two new faces together.", "The slab is bare and stoichiometric. A learned potential (PET-OMat) chose its cut and starting positions, from which r²SCAN relaxed it. A reconstruction may have been missed, and no other thickness was tried.", "The values leave out spin–orbit coupling."], "values": {"surface_energy_J_per_m2": 2.04, "work_function_eV": 4.01, "tensile_surface_stress_averaged_over_directions_N_per_m": 1.9, "outer_atoms_move_out_from_slab_middle_A": {"Ta": -0.28}}, "structure": {"cell": {"a": 5.293}, "sites": [["Ta", "6c", 0.25, 0, 0.5], ["Sn", "2a", 0, 0, 0]], "relaxed_in": "r²SCAN", "starting_structure": "a measured one from the Crystallography Open Database", "slab": {"atoms": 40, "thickness_A": 10.8, "surface_cell": {"a": 7.49, "b": 9.17, "gamma": 90.0}}}, "ground_state": {"method": "r²SCAN", "program": "dft", "energy_above_hull_meV_per_atom": 0, "magnetic_order": "none"}, "run_times": {"this_property": ["The learned potential PET-OMat, first guess at the structure, which DFT may not use (8 atoms): 10 s on 4 vCPUs (AMD EPYC).", "The learned potential PET-OMat, screening and relaxations of candidate slabs, 3 runs (at most 112 atoms): from 38 s (1 face) to 2.2 min (8 faces) on 16 vCPUs, summing to 4.0 min.", "r²SCAN relaxation in a fixed cell, 5 runs (cell with vacuum): from 1.8 min (24 atoms, 35 k-points, 5 steps) to 5.5 min (48 atoms, 25 k-points, 5 steps) on 16 vCPUs (AMD EPYC), summing to 18 min.", "r²SCAN single point, 6 runs: from 17 s (16 atoms, 832 k-points) to 1.8 min (48 atoms, 64 k-points, cell with vacuum) on 16 vCPUs, summing to 6.5 min.", "r²SCAN single point, 3 runs (8 atoms): from 32 s (1,573 k-points) to 2.4 min (1,440 k-points) on 4 vCPUs (Intel Xeon), summing to 4.2 min.", "Together these used 7.8 vCPU-hours.", "These runs were for 5 cuts of its faces together."]}}